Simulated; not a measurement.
{"material": "amorphous As₁₁Te₅₉Se₃₀", "nominal_atomic_percent": {"As": 11.0, "Se": 30.0, "Te": 59.0}, "how_its_cells_were_made": "A learned potential (a NEP) cooled 6 melts of about 100 atoms (starting temperature 1200 K) at 0.7 K/ps, under 0.3 GPa, and another, PET-MAD, annealed them. VASP, in r²SCAN+rVV10 without spin, then relaxed each glass's atoms and volume at 0 K. The melts were cooled under a load, which was chosen to bring six trial glasses near their measured densities. So fast a quench leaves more disorder than a real glass has, and the composition may really crystallise or unmix.", "cell": "Number 5 of 6. One cell's values scatter about the glass's.", "atoms_in_the_cell": {"As": 10, "Se": 29, "Te": 57}, "structure": {"method": "A learned potential's quench, last relaxed in r²SCAN+rVV10 by our DFT code.", "cubic_cell_side_angstrom": 14.858, "positions_angstrom": {"As": [[9.8, 13.21, 8.13], [4.75, 9.29, 13.49], [9.21, 9.95, 6.53], [14.72, 7.37, 6.88], [6.78, 11.73, 0.92], [13.84, 10.81, 3.07], [3.72, 8.16, 6.86], [6.72, 1.26, 2.68], [2.86, 3.86, 0.1], [5.31, 12.51, 4.6]], "Se": [[4.38, 4.33, 1.93], [13.59, 13.04, 8.66], [2.39, 1.69, 0.89], [6.82, 9.52, 6.41], [7.71, 2.28, 4.71], [6.96, 10.44, 13.72], [1.59, 8.9, 7.74], [8.38, 7.08, 10.81], [2.33, 10.35, 3.89], [4.27, 12.04, 6.73], [13.06, 10.01, 9.52], [5.31, 0.71, 6.35], [13.64, 12.46, 14.21], [12.03, 12.16, 3.84], [0.41, 11.21, 4.94], [7.38, 13.14, 8.26], [6.74, 14.63, 9.93], [3.13, 6.0, 5.95], [9.01, 10.09, 8.95], [4.33, 3.04, 13.23], [2.07, 2.32, 5.57], [3.37, 12.34, 3.15], [7.21, 13.26, 11.83], [13.96, 0.27, 11.3], [3.94, 10.34, 0.61], [12.32, 3.53, 12.73], [0.47, 7.48, 4.54], [9.36, 12.3, 5.93], [6.86, 6.41, 3.81]], "Te": [[1.06, 12.16, 9.02], [8.13, 4.86, 7.51], [10.99, 4.68, 8.22], [12.16, 8.05, 10.92], [5.33, 4.62, 5.93], [6.21, 10.08, 4.04], [14.81, 2.05, 2.23], [7.2, 0.39, 13.59], [5.0, 5.27, 12.19], [2.0, 7.34, 13.59], [12.7, 9.24, 7.03], [9.21, 7.14, 1.67], [2.68, 14.27, 12.75], [8.22, 2.85, 10.76], [6.73, 6.29, 14.16], [5.46, 10.07, 9.86], [12.51, 8.55, 3.8], [5.16, 2.62, 7.99], [8.94, 6.18, 5.15], [0.51, 8.85, 0.55], [3.47, 10.73, 11.68], [1.38, 0.35, 4.14], [7.66, 2.93, 0.84], [4.78, 6.75, 1.25], [13.8, 2.62, 8.68], [4.95, 7.48, 9.12], [1.26, 8.28, 11.12], [10.19, 0.86, 7.43], [14.45, 6.1, 10.23], [10.34, 2.43, 1.16], [1.6, 11.3, 14.71], [9.2, 12.72, 0.85], [1.62, 2.53, 9.11], [11.01, 7.24, 14.35], [10.55, 1.45, 10.12], [2.25, 5.09, 9.8], [11.37, 1.33, 13.67], [14.58, 3.69, 6.02], [12.25, 5.52, 5.93], [9.97, 3.42, 4.33], [13.27, 12.63, 11.47], [8.5, 14.24, 3.08], [10.11, 7.69, 8.91], [14.24, 4.56, 14.08], [10.38, 12.99, 11.7], [0.29, 4.85, 3.33], [9.99, 9.5, 2.9], [12.58, 14.16, 2.32], [9.97, 10.67, 13.21], [2.68, 14.2, 10.01], [12.63, 1.34, 4.23], [12.62, 10.05, 14.19], [9.46, 5.11, 11.98], [0.41, 0.91, 13.4], [5.38, 13.94, 0.29], [13.01, 5.95, 1.26], [3.03, 14.3, 6.63]]}}, "density": {"method": "The volume that VASP's r²SCAN+rVV10 gave after the learned potential's quench.", "known_error": "It was about 4% under the measured density in 32 chalcogenide glasses and films.", "g_per_cm3": 5.22}, "thermal_conductivity": {"method": "Calculated by the harmonic theory of Allen and Feldman, in r²SCAN+rVV10 without spin, by our plane-wave PAW DFT code. That relaxed the cell's atoms again at its volume, to 0.003 eV/Å, and found its force constants by perturbation theory, at 300 eV and Γ. They were interpolated to 4×4×4 wavevectors. The long-ranged forces of the Born charges are left out in this cell, where the filled and empty levels at that k-point, which may be a defect's, lie within 0.5 eV, and the levels there are smeared by 0.05 eV. A mode's diffusivity sums its couplings to the others by the heat flux, and we gave that sum's delta function a Gaussian's standard deviation of 0.29 meV, which is four spacings of the lower half of the modes. The modes have Bose–Einstein statistics, and the structure is frozen at every temperature. Anharmonicity, the long free paths of sound waves, any electrons' heat and a film's interfaces are left out.", "known_error": "It usually reads low, and it failed its check on changes. For about 35 chalcogenide glasses and films at room temperature, it gave a median of about 0.75 of the measured value, and 0.6 to 1.15 for eight in ten. Most bulk selenides read about 0.7, as did Ge₂Sb₂Te₅, the best-measured film, while one laboratory's films and two Te-rich glasses mostly read high. It followed the changes among bulk Ge–Ga–Se glasses, but among like tellurides it did worse than assuming none. Other temperatures are unchecked, and many such glasses soften or crystallise below 600 K.", "cautions": ["Some of these results are doubtful; see the notes after them."], "at_300_k_w_per_m_k": 0.133, "along_x_y_and_z_at_300_k_w_per_m_k": [0.14, 0.132, 0.126], "by_temperature_w_per_m_k": {"100 K": 0.126, "150 K": 0.13, "200 K": 0.131, "250 K": 0.132, "300 K": 0.133, "400 K": 0.133, "500 K": 0.133, "600 K": 0.133}, "notes_on_the_results": {"cautions": ["In this cell, some interpolated modes away from Γ are imaginary, and are left out."]}}, "run_times": ["r²SCAN+rVV10 relaxation, perturbation theory and Allen–Feldman sums in our DFT code (96 atoms): 1,176 s on 16 vCPUs (AMD EPYC)."]}